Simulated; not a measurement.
{"formula": "Sr2Rh4ZnGe3", "space_group": "P-4m2", "property": "orbital make-up of the electronic states", "method": {"name": "r²SCAN, with Löwdin's projections of the states", "program": "our DFT code", "known_error": "In our tests on 61 crystals, our DFT code and VASP agreed within 0.05 eV on a centre and 1 point on a share nine times in ten, but another choice of orbitals often changes a share by 10 to 60% of itself, and typically moves a centre by 0.1 eV, or by 0.3 for an early metal's d and 0.7 for a metal's p."}, "notes": ["Our DFT code projects the states on free atoms' orbitals, made orthogonal by Löwdin's method, and our own script averages over energy, so counts and shares are approximate.", "A shell's centre is the mean energy of the middle 80% of its filled states, over all its element's atoms, and its marks are the means around their 10% and 90% points. Its count includes its share of the bonds, so a formally empty shell has one too.", "In our tests against measurement (in arXiv:1505.05245 and arXiv:2007.11150), r²SCAN put the d states of Zn and Cd 1.6 to 3.2 eV too high.", "Energies are from the Fermi level, and states are counted down to −12 eV, or −17 for Zn 3d, Ge 4s and Ge 4p. A shell may have gaps between its marks, so its centre is a mean and needn't be a level. Weight in a distant band can pull a mark far out, and the centre too.", "Densities of states are of both spins, and are converged to about 5%, except beside narrow peaks and in dips. Those at the Fermi level are averaged over about 0.1 eV, so beside a steep edge they take in its tail.", "The rest of the states lies in shells that aren't named, such as most elements' outer s, or in no orbital, as between the atoms. Most metals' empty p shells aren't projected on, so their neighbours' counts and shares take in part of that weight.", "The empty d shell of Sr is projected on for the shares, and not for the counts.", "The d shell of Sr is wide enough to take in part of the neighbours' states, so its weight at the Fermi level can be too high."], "structure": {"cell": {"a": 4.269, "c": 10.209}, "sites": [["Sr", "2g", 0, 0.5, 0.2512], ["Rh", "1a", 0, 0, 0], ["Rh", "1b", 0.5, 0.5, 0], ["Rh", "2g", 0, 0.5, 0.6287], ["Zn", "1c", 0.5, 0.5, 0.5], ["Ge", "1d", 0, 0, 0.5], ["Ge", "2g", 0, 0.5, 0.8757]], "relaxed_in": "r²SCAN", "starting_structure": "a calculated one from the Alexandria database"}, "values": {"filled_shells": {"Rh 4d": {"electrons_per_atom": 8.6, "centre_eV": -2.62, "lower_mark_eV": -4.5, "upper_mark_eV": -1.3}, "Zn 3d": {"electrons_per_atom": 10.0, "centre_eV": -7.32, "lower_mark_eV": -7.4, "upper_mark_eV": -7.0}, "Ge 4s": {"electrons_per_atom": 1.5, "centre_eV": -9.2, "lower_mark_eV": -10.0, "upper_mark_eV": -4.7}, "Ge 4p": {"electrons_per_atom": 3.0, "centre_eV": -3.44, "lower_mark_eV": -5.2, "upper_mark_eV": -0.8}}, "states_at_the_fermi_level_per_eV_per_atom": 0.39, "mean_states_per_eV_per_atom_in_ranges_from_the_fermi_level": {"−1.5 to 0 eV": 0.47, "−0.3 to 0 eV": 0.37, "0 to 0.3 eV": 0.43, "0 to 1.5 eV": 0.51}, "shares_at_the_fermi_level_percent": {"Rh 4d": 41, "Ge 4p": 28, "Sr 4d": 16, "Ge 4s": 4, "the rest": 11}, "states_at_the_fermi_level_per_eV_per_atom_of_its_element": {"Sr 4d": 0.32, "Rh 4d": 0.4, "Zn 3d": 0.011, "Ge 4s": 0.046, "Ge 4p": 0.37}}, "ground_state": {"method": "r²SCAN", "program": "our DFT code", "energy_above_hull_meV_per_atom": 10, "magnetic_order": "none"}, "notes_on_the_results": {"notes": ["Within 1.5 eV of the Fermi level the density of states, per eV and atom and averaged over about 0.1 eV, is highest (0.92) at the lower end of that range. Within 1.5 eV of the Fermi level it is lowest (0.35) at −0.35 eV."]}, "run_times": {"this_property": ["Our DFT code, r²SCAN single point with density of states, 2 runs (10 atoms, 256 k-points, 1,575-point k-mesh for the density of states): 32 to 33 s each on 16 vCPUs (AMD EPYC).", "Of these, the runs added for the analysis of the shells (methods run: r²SCAN) used 8.5 vCPU-minutes.", "Of these, the runs added for the analysis of the Fermi level (methods run: r²SCAN) used 8.8 vCPU-minutes.", "A calculation may also rest on runs that weren't added for it."]}}